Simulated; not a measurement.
{"formula": "Pb(VO)2(PO4)2", "space_group": "P2_1/c", "property": "a calculation that gave no result", "of": {"calculation": "magnetocrystalline anisotropy", "settings": {"functional": "r2SCAN", "self-consistent": false}}, "method": {"name": "magnetocrystalline anisotropy, for the crystal as relaxed in r²SCAN+U (U = 1 eV on V)", "program": "dft"}, "notes": ["The remaining notes are on the crystal's structure and ground state.", "r²SCAN+U can choose the wrong magnetic order, or give one to a crystal that really has none.", "A U can give moments to a compound with one d electron that really has none, as it does the metal SrVO₃, and VO₂, whose ions really pair."], "structure": {"cell": {"a": 5.223, "b": 8.69, "c": 16.687, "beta": 90.9}, "sites": [["Pb", "4e", 0.0463, 0.1994, 0.1814], ["V", "4e", 0.1446, 0.6667, 0.5674], ["V", "4e", 0.4575, 0.0372, 0.3471], ["P", "4e", 0.3566, 0.2155, 0.5199], ["P", "4e", 0.3706, 0.0864, 0.8241], ["O", "4e", 0.1075, 0.1853, 0.0232], ["O", "4e", 0.1398, 0.0558, 0.8782], ["O", "4e", 0.1845, 0.6731, 0.1132], ["O", "4e", 0.2108, 0.5549, 0.8115], ["O", "4e", 0.322, 0.5128, 0.2493], ["O", "4e", 0.3372, 0.0998, 0.4521], ["O", "4e", 0.3569, 0.1379, 0.6039], ["O", "4e", 0.3741, 0.5385, 0.6358], ["O", "4e", 0.3742, 0.2433, 0.2989], ["O", "4e", 0.4048, 0.6839, 0.4865]], "relaxed_in": "r²SCAN+U (U = 1 eV on V)", "starting_structure": "a measured one from the Crystallography Open Database"}, "ground_state": {"method": "r²SCAN+U", "program": "dft", "energy_above_hull_meV_per_atom": 0, "magnetic_order": "antiferromagnetic"}, "notes_on_the_results": {"notes": ["The anisotropy is not settled, since second variation couldn't be solved, and self-consistent runs alone aren't made for an order of so low a symmetry. The finest k-mesh has 8 points, with a smearing of 0.05 eV."]}, "run_times": {"this_calculation": ["r²SCAN single point with force-theorem magnetic anisotropy, stopped by an error (120 atoms, 8 k-points, spin-polarised): 8.8 min on 16 vCPUs (AMD EPYC).", "r²SCAN single point (120 atoms, 8 k-points, spin-polarised): 2.0 min on 16 vCPUs (AMD EPYC).", "pymatgen, Ewald sums of magnetic dipoles: 2 s on 4 vCPUs (AMD EPYC).", "Together these used 2.9 vCPU-hours."]}}